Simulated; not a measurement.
{"formula": "RhSF", "space_group": "P3m1", "property": "self-trapping of a carrier as a small polaron", "of": {"carrier": "electron"}, "method": {"name": "r²SCAN+rVV10 supercell at one k-point, searched from several distortions in PBEsol, with the carrier's self-interaction avoided by taking its energy from an orbital of the distorted, neutral cell and its forces from a run with a twentieth of it, and corrected for the cell's size", "program": "VASP 6.6.1, with our DFT code for the permittivities, and pydefect 0.10.1 for the correction", "known_error": "In 34 cases in oxides and halides, of which only three were free holes, it agreed with measurement on whether a carrier traps itself."}, "notes": ["A starting distortion around a single atom was calculated for Rh, and for no other element.", "The remaining notes are on the crystal's structure and ground state.", "In our tests on compounds of Rh, Ir, Pd, Pt or Au with oxygen or a halogen, the gap in r²SCAN+rVV10 was typically 30 to 50% narrower than HSE06's, which may itself be too wide."], "structure": {"cell": {"a": 3.276, "c": 4.817}, "sites": [["Rh", "1a", 0, 0, 0], ["S", "1b", "1/3", "2/3", 0.2467], ["F", "1c", "2/3", "1/3", 0.7524]], "relaxed_in": "r²SCAN+rVV10", "starting_structure": "a guess, made by putting other elements into another crystal's structure, and relaxing or resizing it with learned potentials"}, "values": {"trapping_energy_eV": 0.0}, "ground_state": {"method": "r²SCAN+rVV10", "program": "our DFT code", "energy_above_hull_meV_per_atom": 0, "magnetic_order": "none"}, "notes_on_the_results": {"notes": ["The supercell has 54 atoms, and its images lie 9.8 Å apart. In that cell, at one mean-value k-point, away from Γ, VASP relaxed two starting distortions with PBEsol, in which none bound the electron, and then the likeliest of them with r²SCAN+rVV10. In r²SCAN+rVV10, at that k-point, the undistorted cell's lowest empty orbital is 75% on Rh, 18% on S and 7% on F, counting only what lies within spheres about the atoms, which would miss much of it if it is s-like.", "No self-trapped electron was found. Held on and around one Rh (one with 3 F and 3 S neighbours), it costs 0.16 eV more than a free electron at the conduction-band bottom, and is on the verge of spreading out. So the trapping energy is given as 0. A large polaron, wider than the cell, isn't ruled out."]}, "run_times": {"this_property": ["Our DFT code, r²SCAN single point, 2 runs (3 atoms): 3 s (972 k-points) and 4 s (240 k-points) on 4 vCPUs.", "Our DFT code, r²SCAN single point with band energies, 3 runs (3 atoms, 240 k-points): from 3 s (bands at 17 k-points) to 6 s (bands at 193 k-points) on 4 vCPUs (AMD EPYC), summing to 13 s.", "Our DFT code, r²SCAN DFPT Γ-point phonons, permittivity and Born charges with their ground state (3 atoms, 384 k-points, further k-points of its own for the field's response): 19 s on 4 vCPUs (Intel Xeon).", "pydefect, finite-size charge corrections: 2 s on 4 vCPUs (Intel Xeon)."]}}